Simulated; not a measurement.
{"material": "AlN with In on 41.7% of the cation sites, stress-free", "series": ["AlN with 20 X on cation sites, in a cell of 48 formula units, stress-free: the element X changes", "AlN with n In on cation sites, in a cell of 48 formula units, stress-free: the number n changes"], "method": "Plane-wave PAW DFT in our DFT code, with static nuclei, in a neutral periodic cell of 48 formula units, Al28In20N48. Structures were searched with the learned potential PET-MAD, which also proposed the steps, and relaxed on r²SCAN+rVV10's forces at the k-point (¼, ¼, ¼). Values in r²SCAN, PBEsol and LDA are each relaxed again in that functional, on its own lattice, and HSE06's are single points on the r²SCAN+rVV10 structures. Energies, gaps and charges are taken on four k-points that include Γ, after a search for lower electronic states, which also tries spin in the main method, and in the others if the gap is narrow. A gap is between the last filled and the first empty level there, a defect's included. The smooth cutoff is centred at 570 eV, or 510 eV in HSE06. The cell's size and c/a are free, and it keeps its hexagonal or cubic shape. The cations are in one fixed quasi-random arrangement. VASP 6.6.1 repeated the r²SCAN+rVV10 points at (¼, ¼, ¼) and 600 eV. Coordinations are Hoppe's effective ones, with their weighted bond lengths. The layered structure is the wurtzite's own cell, relaxed with each column's mean buckling held at zero, so it needn't be a minimum. Rock salt and zinc blende have a quasi-random arrangement of their own. Two cells' levels are lined up by the mean electrostatic potential at their N atoms. There is no vibrational, surface or interface energy.", "known_errors": ["The checks against measurements give mean differences, for r²SCAN+rVV10 unless another method is named. Our marks were set beforehand. A value's is in brackets, and changes between compositions or stresses have to be within 50% of their size, with 80% going the right way.", "The lattice constant a, against AlScN and GaScN films: 0.8% off on 13 values (mark 1%); the changes are 31% off; 9 of 9 go the right way. This met our marks.", "The ratio c/a, against AlScN, AlBN, GaScN and ZnMgO films: 0.9% off on 20 values (mark 1.5%); the changes are 33% off; 12 of 12 go the right way. This met our marks.", "The HSE06 gap, against AlScN, AlBN, AlYN and ZnMgO films: 12% off on 13 values (mark 10%); the changes are 39% off; 7 of 8 go the right way. This missed our marks.", "The dopant's share past which rock salt is lower than wurtzite, against where it first appears in films: 33% off on 4 values (mark 25%). This missed our marks. It's 49% against 35 to 40% in AlScN, 37% against 58% in ZnMgO, and 19% against 30% in AlCrN.", "Other dopants weren't checked, nor the effects of vacancies or strain.", "VASP's r²SCAN+rVV10 differs by 1% on 7 energies (of 339 meV per formula unit on average).", "In undoped crystals, on 33 energies (of 350 meV per formula unit on average), the differences from the RPA are 3% for r²SCAN+rVV10, 5% for r²SCAN, 9% for PBEsol, 6% for LDA and 4% for HSE06.", "A doped cell's stress-free phases are searched twice, the second time harder. So a lower form may remain.", "Another quasi-random arrangement of the dopants changed 36 energies between phases by 5% on average, and 27 meV per formula unit at most."], "energy_over_the_wurtzite_phase_meV_per_formula_unit": {"layered hexagonal (held flat)": {"r²SCAN+rVV10": 347.3, "r²SCAN": 356.1, "PBEsol": 321.3, "LDA": 329.7, "HSE06": 353.3, "r²SCAN+rVV10 in VASP": 350.2, "methods_agree_on_the_sign": "yes"}, "rock salt": {"r²SCAN+rVV10": 537.2, "r²SCAN": 583.1, "PBEsol": 488.7, "LDA": 493.1, "HSE06": 578.9, "r²SCAN+rVV10 in VASP": 541.0, "methods_agree_on_the_sign": "yes"}, "zinc blende": {"r²SCAN+rVV10": 7.6, "r²SCAN": 8.0, "PBEsol": 5.5, "LDA": 4.2, "HSE06": 12.0, "r²SCAN+rVV10 in VASP": 7.1, "methods_agree_on_the_sign": "yes"}}, "lowest_of_these": {"r²SCAN+rVV10": "wurtzite", "r²SCAN": "wurtzite", "PBEsol": "wurtzite", "LDA": "wurtzite", "HSE06": "wurtzite", "r²SCAN+rVV10 in VASP": "wurtzite"}, "changes": {"from": "AlN, stress-free", "the layered hexagonal (held flat) phase's energy over the wurtzite phase's, in meV per formula unit": {"r²SCAN+rVV10": 129.9, "r²SCAN": 128.7, "PBEsol": 136.6, "LDA": 148.5, "HSE06": 137.4, "methods_agree_on_the_sign": "yes"}, "the rock salt phase's energy over the wurtzite phase's, in meV per formula unit": {"r²SCAN+rVV10": 236.3, "r²SCAN": 240.9, "PBEsol": 280.0, "LDA": 299.1, "HSE06": 288.5, "methods_agree_on_the_sign": "yes"}, "the zinc blende phase's energy over the wurtzite phase's, in meV per formula unit": {"r²SCAN+rVV10": -40.3, "r²SCAN": -40.3, "PBEsol": -39.0, "LDA": -40.9, "HSE06": -40.3, "methods_agree_on_the_sign": "yes"}, "the wurtzite phase's gap, in eV": {"r²SCAN+rVV10": -2.77, "r²SCAN": -2.77, "PBEsol": -2.45, "LDA": -2.6, "HSE06": -2.75, "methods_agree_on_the_sign": "yes"}, "the wurtzite phase's last filled and first empty levels, in eV": {"HSE06": [0.75, -2.0]}}, "phases": {"wurtzite": {"search": "PET-MAD relaxed 51 starts, of which 51 kept this phase, and r²SCAN+rVV10 refined 2.", "r²SCAN+rVV10": {"a_A": 3.277, "c_A": 5.288, "c_over_a": 1.614, "mean_u": 0.3793, "least_and_most_buckling_of_a_column_A": [0.47, 0.77], "volume_per_cation_site_A3": 24.6, "by_element": {"Al": {"coordination": 4.0, "bond_A": 1.914, "bader_charge_e": 2.49}, "In": {"coordination": 4.0, "bond_A": 2.131, "bader_charge_e": 1.55}, "N": {"coordination": 3.6, "bond_A": 1.972, "bader_charge_e": -2.1}}}, "r²SCAN": {"a_A": 3.283, "c_A": 5.298}, "PBEsol": {"a_A": 3.281, "c_A": 5.299}, "LDA": {"a_A": 3.253, "c_A": 5.257}, "gap_eV": {"r²SCAN+rVV10": 2.12, "r²SCAN": 2.13, "PBEsol": 1.66, "LDA": 1.82, "HSE06": 2.88}}, "layered hexagonal (held flat)": {"r²SCAN+rVV10": {"a_A": 3.464, "c_A": 4.556, "c_over_a": 1.315, "mean_u": 0.5, "least_and_most_buckling_of_a_column_A": [0.0, 0.0], "volume_per_cation_site_A3": 23.68, "by_element": {"Al": {"coordination": 4.1, "bond_A": 1.96, "bader_charge_e": 2.5}, "In": {"coordination": 4.4, "bond_A": 2.162, "bader_charge_e": 1.63}, "N": {"coordination": 4.0, "bond_A": 2.023, "bader_charge_e": -2.14}}}, "r²SCAN": {"a_A": 3.468, "c_A": 4.577}, "PBEsol": {"a_A": 3.47, "c_A": 4.564}, "LDA": {"a_A": 3.443, "c_A": 4.522}, "gap_eV": {"r²SCAN+rVV10": 1.68, "r²SCAN": 1.67, "PBEsol": 1.24, "LDA": 1.44, "HSE06": 2.41}, "last_filled_and_first_empty_levels'_shifts_from_the_wurtzite_phase_eV": {"HSE06": [0.65, 0.18]}}, "rock salt": {"search": "PET-MAD relaxed 59 starts, of which 59 kept this phase, and r²SCAN+rVV10 refined 5.", "r²SCAN+rVV10": {"a_A": 4.343, "volume_per_cation_site_A3": 20.48, "by_element": {"Al": {"coordination": 5.3, "bond_A": 2.059, "bader_charge_e": 2.51}, "In": {"coordination": 5.8, "bond_A": 2.243, "bader_charge_e": 1.7}, "N": {"coordination": 5.2, "bond_A": 2.119, "bader_charge_e": -2.17}}}, "r²SCAN": {"a_A": 4.361}, "PBEsol": {"a_A": 4.347}, "LDA": {"a_A": 4.31}, "gap_eV": {"r²SCAN+rVV10": 2.61, "r²SCAN": 2.47, "PBEsol": 2.05, "LDA": 2.09, "HSE06": 3.29}, "last_filled_and_first_empty_levels'_shifts_from_the_wurtzite_phase_eV": {"HSE06": [0.59, 1.0]}}, "zinc blende": {"search": "PET-MAD relaxed 51 starts, of which 51 kept this phase, and r²SCAN+rVV10 refined 2.", "r²SCAN+rVV10": {"a_A": 4.615, "volume_per_cation_site_A3": 24.57, "by_element": {"Al": {"coordination": 4.0, "bond_A": 1.909, "bader_charge_e": 2.49}, "In": {"coordination": 4.0, "bond_A": 2.137, "bader_charge_e": 1.52}, "N": {"coordination": 3.6, "bond_A": 1.968, "bader_charge_e": -2.09}}}, "r²SCAN": {"a_A": 4.623}, "PBEsol": {"a_A": 4.622}, "LDA": {"a_A": 4.583}, "gap_eV": {"r²SCAN+rVV10": 1.9, "r²SCAN": 1.91, "PBEsol": 1.46, "LDA": 1.62, "HSE06": 2.65}, "last_filled_and_first_empty_levels'_shifts_from_the_wurtzite_phase_eV": {"HSE06": [0.06, -0.17]}}}, "r²SCAN+rVV10_structure_of_the_wurtzite_phase": {"cell_A": [[9.832, 0.0, 0.0], [0.0, 11.353, 0.0], [0.0, 0.0, 10.577]], "fractional_positions": {"Al": "0.9973 0.0060 0.9921; 0.1614 0.2433 0.9944; 0.9925 0.0050 0.5039; 0.1555 0.2508 0.5057; 0.9948 0.1661 0.7484; 0.1545 0.4113 0.7473; 0.9974 0.6720 0.2608; 0.1589 0.9225 0.2517; 0.9912 0.4973 0.5096; 0.9927 0.6664 0.7434; 0.1574 0.9200 0.7498; 0.3316 0.1695 0.2562; 0.5056 0.4129 0.2560; 0.5086 0.2498 0.4966; 0.5058 0.7506 0.9957; 0.5061 0.9217 0.2518; 0.5071 0.9143 0.7500; 0.8338 0.2504 0.9832; 0.6761 0.0011 0.5039; 0.8349 0.2497 0.5127; 0.6738 0.1623 0.7402; 0.8329 0.4162 0.7460; 0.6661 0.4985 0.9950; 0.8395 0.9135 0.2563; 0.6774 0.4977 0.5060; 0.8348 0.7480 0.5038; 0.6755 0.6672 0.7515; 0.8381 0.9170 0.7408", "In": "0.0001 0.1606 0.2491; 0.1634 0.4114 0.2539; 0.9925 0.4937 0.9935; 0.1561 0.7584 0.0028; 0.1543 0.7572 0.4993; 0.3338 0.9968 0.0056; 0.5053 0.2500 0.0050; 0.3338 0.0055 0.4937; 0.3300 0.1637 0.7433; 0.5079 0.4143 0.7437; 0.3307 0.4946 0.0011; 0.3357 0.6745 0.2449; 0.3332 0.4906 0.4977; 0.5142 0.7549 0.5052; 0.3299 0.6722 0.7531; 0.6750 0.9987 0.9957; 0.6718 0.1637 0.2572; 0.8309 0.4179 0.2556; 0.8332 0.7534 0.9984; 0.6674 0.6670 0.2486", "N": "0.9966 0.9856 0.1764; 0.1798 0.2386 0.1749; 0.9936 0.1673 0.4544; 0.1421 0.4085 0.4543; 0.9986 0.0041 0.6850; 0.1467 0.2527 0.6844; 0.9976 0.1676 0.9338; 0.1622 0.3967 0.9275; 0.0003 0.5201 0.1931; 0.1496 0.7619 0.2079; 0.9825 0.6550 0.4411; 0.1447 0.9339 0.4287; 0.9958 0.5004 0.6922; 0.1450 0.7603 0.7009; 0.9981 0.6628 0.9182; 0.1508 0.9315 0.9276; 0.3341 0.0015 0.2138; 0.4886 0.2527 0.2078; 0.3293 0.1908 0.4395; 0.5251 0.4103 0.4391; 0.3334 0.9773 0.6969; 0.5162 0.2374 0.6745; 0.3223 0.1726 0.9422; 0.5134 0.4228 0.9403; 0.3491 0.4921 0.2055; 0.5049 0.7720 0.1756; 0.3351 0.6708 0.4470; 0.5215 0.9294 0.4298; 0.3148 0.4902 0.6995; 0.5202 0.7543 0.7044; 0.3425 0.6763 0.9561; 0.5038 0.9043 0.9278; 0.6749 0.9848 0.1984; 0.8349 0.2512 0.1630; 0.6754 0.1654 0.4596; 0.8339 0.4101 0.4596; 0.6708 0.9970 0.6875; 0.8345 0.2503 0.6928; 0.6796 0.1710 0.9202; 0.8143 0.4089 0.9265; 0.6518 0.4919 0.1756; 0.8484 0.7575 0.2010; 0.6860 0.6552 0.4494; 0.8361 0.9154 0.4437; 0.6848 0.5099 0.6845; 0.8337 0.7523 0.6874; 0.6570 0.6583 0.9351; 0.8523 0.9239 0.9185"}}, "run_times": ["one phase's search with PET-MAD, and its r²SCAN+rVV10 relaxations in our DFT code, 3 runs (96 atoms): 145 to 573 s each on 4 vCPUs (AMD EPYC).", "one phase's search with PET-MAD, and its r²SCAN+rVV10 relaxations in our DFT code, 3 runs (96 atoms): 116 to 314 s each on 8 vCPUs (AMD EPYC).", "one route's r²SCAN+rVV10 relaxations and elastic bands in our DFT code, with starts and steps from PET-MAD (96 atoms): 715 s on 4 vCPUs (AMD EPYC).", "r²SCAN+rVV10 single points in our DFT code, with a search for lower electronic states and Bader charges (96 atoms): 205 s on 16 vCPUs (AMD EPYC).", "the phases, bands and saddle relaxed again in r²SCAN, in our DFT code, with steps from PET-MAD (96 atoms): 677 s on 8 vCPUs (AMD EPYC).", "r²SCAN single points in our DFT code, with a search for lower electronic states (96 atoms): 77 s on 16 vCPUs (AMD EPYC).", "the phases, bands and saddle relaxed again in PBEsol, in our DFT code, with steps from PET-MAD (96 atoms): 476 s on 8 vCPUs (AMD EPYC).", "PBEsol single points in our DFT code, with a search for lower electronic states (96 atoms): 60 s on 16 vCPUs (AMD EPYC).", "the phases, bands and saddle relaxed again in LDA, in our DFT code, with steps from PET-MAD (96 atoms): 373 s on 8 vCPUs (AMD EPYC).", "LDA single points in our DFT code, with a search for lower electronic states (96 atoms): 44 s on 16 vCPUs (AMD EPYC).", "HSE06 single points in our DFT code, with a search for lower electronic states (96 atoms): 36 s on one H200."]}